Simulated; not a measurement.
{"formula": "LuICl2", "space_group": "C2/m", "property": "spin–orbit splittings at the band edges", "method": {"name": "r²SCAN with spin–orbit coupling", "program": "dft", "known_error": "In our tests on 11 semiconductors with no atom heavier than tellurium, r²SCAN's split-off energies were typically 5% under the measured ones (in Carrier and Wei, arXiv:cond-mat/0403409), while its gaps are usually too narrow, and its spin splittings have had only one test against measurement (Sakano et al., arXiv:1205.3005)."}, "notes": ["The bands, and so the gap, were made self-consistent with spin–orbit coupling, with no atom moved.", "The crystal has an inversion, which with time reversal keeps every level twofold, so no band's spins are split.", "Coordinates of k are in the reciprocal axes of the conventional cell.", "The remaining notes are on the crystal's structure and ground state.", "The gap of a halide in r²SCAN+rVV10 is typically 25 to 35% too narrow, by our tests.", "With spin–orbit coupling a gap in r²SCAN+rVV10 is usually too narrow, so it needn't be nearer the real one than the gap without."], "structure": {"cell": {"a": 6.582, "b": 12.537, "c": 6.434, "beta": 100.98}, "sites": [["Lu", "4g", 0, 0.1694, 0], ["I", "4i", 0.221, 0, 0.2754], ["Cl", "8j", 0.2211, 0.3122, 0.2309]], "relaxed_in": "r²SCAN+rVV10", "starting_structure": "a guess, made by putting other elements into another crystal's structure, and relaxing or resizing it with learned potentials"}, "values": {"r²SCAN_gap_without_the_coupling_eV": 3.97, "r²SCAN_gap_with_the_coupling_eV": 3.76, "valence_top_at": "Γ", "conduction_bottom_at": "zone-boundary point k = (0, 1, 0)", "valence_spin_splitting_meV": 0, "valence_spin_splitting_coefficient_α_eV_Å": 0, "conduction_spin_splitting_meV": 0, "conduction_spin_splitting_coefficient_α_eV_Å": 0}, "ground_state": {"method": "r²SCAN+rVV10", "program": "dft", "energy_above_hull_meV_per_atom": 4, "magnetic_order": "none"}, "notes_on_the_results": {"notes": ["Without the coupling, neither edge is a threefold level that lies clear of the other bands, so no split-off energy is given."]}, "run_times": {"this_property": ["r²SCAN single point, 2 runs (8 atoms): 7 s (36 k-points) and 16 s (160 k-points) on 4 vCPUs (AMD EPYC).", "r²SCAN single point with band energies, 2 runs (8 atoms, 36 k-points): 15 s (bands at 96 k-points) and 20 s (bands at 41 k-points) on 4 vCPUs.", "r²SCAN+SOC single point with band energies (8 atoms, 36 k-points, with a search for the band edges over many further k-points): 12 s on 16 vCPUs (AMD EPYC).", "Together these used 7.1 vCPU-minutes."]}}